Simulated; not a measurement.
{"formula": "Y6Ge2TeSe3", "space_group": "C2/m", "property": "plasma frequency and Fermi velocity", "method": {"name": "r²SCAN+rVV10", "program": "The DFT code and BoltzTraP2 26.3.1", "known_error": "In our tests on 28 metals, its plasma frequencies missed the measured ones by 13% in the median and were mostly too high, most of all in the magnets Fe and FeSn, at 1.7 and 2.6 times the measured."}, "notes": ["BoltzTraP2 interpolated the bands from 1453 irreducible k-points. The sums over the Fermi surface are at 300 K, without spin–orbit coupling. The plasma frequency is Drude's, unscreened. All electrons are taken to have one mean free path λ, which isn't calculated. Correlations that make electrons heavier are left out."], "structure": {"cell": {"a": 18.032, "b": 4.143, "c": 8.331, "beta": 102.74}, "sites": [["Y", "4i", 0.1702, 0, 0.5764], ["Y", "4i", 0.1731, 0, 0.1035], ["Y", "4i", 0.493, 0, 0.7303], ["Ge", "4i", 0.333, 0, 0.6657], ["Te", "2a", 0, 0, 0], ["Se", "2c", 0, 0, 0.5], ["Se", "4i", 0.3373, 0, 0.1641]], "relaxed_in": "r²SCAN+rVV10", "starting_structure": "a calculated one from the Alexandria database"}, "values": {"plasma_frequency_eV": 3.56, "rms_fermi_velocity_1e5_m_per_s": 6.67, "resistivity_times_mean_free_path_1e-16_ohm_m2": 26.7, "lowest_plasma_frequency_eV": 3.05, "highest_plasma_frequency_eV": 3.88, "resistivity_times_mean_free_path_along_best_axis_1e-16_ohm_m2": 22.2, "resistivity_times_mean_free_path_along_worst_axis_1e-16_ohm_m2": 34.8}, "ground_state": {"method": "r²SCAN+rVV10", "program": "dft", "energy_above_hull_meV_per_atom": 31, "magnetic_order": "none"}, "notes_on_the_results": {"notes": ["The plasma frequency is 3.88 eV along b, 3.68 at 5° from a and 3.05 at 5° from the normal to the ab plane, with a root mean square of 3.56. On their own k-mesh, these sums have 0.28 states per eV and atom at the Fermi level.", "The resistivity times λ is 22.2 × 10⁻¹⁶ Ω m² along b, 25.7 at 6° from the normal to the bc plane and 34.8 at 6° from c, with a harmonic mean of 26.7."]}, "run_times": {"this_property": ["r²SCAN+rVV10 single point with band energies, 7 runs (12 atoms, 160 k-points): from 16 s (bands at 82 k-points) to 62 s (bands at 1,453 k-points) on 16 vCPUs (AMD EPYC), summing to 4.0 min.", "BoltzTraP2, band interpolation and Boltzmann transport, 4 runs (12 atoms, 3 bands): from 3 s (82 irreducible k-points) to 9 s (1,453 irreducible k-points) on 4 vCPUs (AMD EPYC), summing to 21 s.", "Together these used 65 vCPU-minutes."]}}